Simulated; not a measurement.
{"reaction": "[Mg(SiH3)2]2 → 2 Mg(SiH3)2", "what": "Splitting the dimer of bis(silyl)magnesium, in the gas", "ligands": {"SiH3": "silyl"}, "about": "Each species is calculated as one uncharged molecule in vacuum, in its lowest form found, whatever its form in a real solid, liquid or vapour. Molecules are chosen to fill series, and some have never been made.", "series": ["Splitting the dimer of MgZ2, in the gas"], "method": {"program": "The DFT code, in Gaussian basis sets, with all electrons and scalar relativity (X2C).", "structures": "Shapes, conformers and spins were searched with the learned potential OrbMol-v2. The lowest few of each spin were then relaxed in PBE0-D3(BJ), which also gave the harmonic vibrations. That used x2c-TZVPPall on C and H, and the energies' basis on other atoms.", "energies": "Single points on those structures, each with a search for lower electronic states, in x2c-TZVPPall (quadruple zeta from K on) with added diffuse functions, and with no counterpoise correction. Open shells are unrestricted, and so is a singlet where that lowers it. Each species has the spin that is lowest in ωB97M-V, which is the main method. ωB97M(2) is a double hybrid.", "CCSD(T)": "On restricted Hartree–Fock orbitals, in x2c-TZVPPall, plus MP2's change on going to x2c-QZVPPall with added diffuse functions. Hf to Hg instead have cc-pwCVTZ-PP and cc-pwCVQZ-PP, with core potentials. The valence is correlated, with any shells just under it, and the rest is frozen. It isn't extrapolated to a complete basis.", "thermal_terms": "An ideal gas at 1 bar, of rigid rotors with PBE0-D3(BJ)'s unscaled harmonic vibrations. The entropy of modes under about 100 cm⁻¹ is damped by Grimme's formula. Only one conformer counts, so entropies and free energies of floppy molecules are rough. All the methods share these terms, and the spin–orbit shift.", "charges_and_bond_orders": "Intrinsic charges and spin populations come from the DFT code's own form of intrinsic atomic orbitals, and bond orders are Wiberg–Mayer indices in similar orbitals.", "spin_orbit_coupling": "Only degenerate radicals' first-order lowering is counted, from their PBE0 orbitals, or for a free atom from the DFT code's built-in PBE atom."}, "check_against_measurements": "This reaction counts as unchecked, as the check had too few cases like it. On 20 measured enthalpies of splitting dimers (halides of Li, Na, K, Al, Ga, In, Sn and Fe, and Al2Me6), ωB97M-V is off by a mean of 5 kJ/mol (3.1%), and passes the marks that were set beforehand.", "check_of_the_search": "Of 139 random reactions that were searched again, with 2.5 times the effort and other random starts, 0 of 263 species and 2 of 32 saddles came out over 4 kJ/mol lower. The largest fall in a barrier was 41 kJ/mol (13%). The reaction enthalpies moved by a mean of 0.1 kJ/mol (0.04%). That leaves out 1 whose repeat hadn't ended.", "products_less_reactants": {"enthalpy_at_298_K_kJ_per_mol": {"ωB97M-V": 91.3, "PBE0-D3(BJ)": 96.9, "r²SCAN-D4": 97.5, "ωB97M(2)": 87.5, "CCSD(T)": 92.3}, "agreement": "The 5 values agree on its sign. They span 10 kJ/mol, or 11% of ωB97M-V's.", "its_parts_kJ_per_mol": {"ωB97M-V electronic energy": 96.8, "spin–orbit shift": 0.0, "PBE0-D3(BJ) zero-point energy": -7.9, "heating to 298 K": 2.4}, "PBE0-D3(BJ)_entropy_at_298_K_J_per_mol_K": 176, "ωB97M-V_Gibbs_energy_at_1_bar_kJ_per_mol": {"298 K": 39, "500 K": 2, "700 K": -33}, "D3(BJ)_dispersion's_part_of_PBE0's_value_kJ_per_mol": 18.1}, "ceilings_on_the_rate": {"method": "A rough ceiling, as no path was searched: the equilibrium constant, times the rate at which the two products would rejoin if every collision of hard spheres 5 Å across did so, and at most kT/h. A barrier to rejoining, a change of spin or the need to line up makes the real rate lower, perhaps by powers of ten. It's the forward rate alone, in the high-pressure limit, so a small molecule at a reactor's pressure can be far slower, and a surface far faster. The rates aren't checked against measurements, and an error of 10 kJ/mol changes one 8-fold at 300 °C. The methods share their entropies, whose error can be tenfold too, and isn't in the spread.", "200 °C": {"log10_of_the_rate_per_s": {"ωB97M-V": 8.7, "PBE0-D3(BJ)": 8.1, "r²SCAN-D4": 8.0, "ωB97M(2)": 9.1, "CCSD(T)": 8.6}, "spread_across_methods_in_powers_of_ten": 1.1, "in_ωB97M-V": {"set_by": "the products' parting", "ΔH_kJ_per_mol": 90, "log10_of_the_prefactor_of_exp(−ΔH/RT)_per_s": 18.6}}, "300 °C": {"log10_of_the_rate_per_s": {"ωB97M-V": 10.4, "PBE0-D3(BJ)": 9.9, "r²SCAN-D4": 9.8, "ωB97M(2)": 10.8, "CCSD(T)": 10.3}, "spread_across_methods_in_powers_of_ten": 0.9, "in_ωB97M-V": {"set_by": "the products' parting", "ΔH_kJ_per_mol": 89, "log10_of_the_prefactor_of_exp(−ΔH/RT)_per_s": 18.5}}, "400 °C": {"log10_of_the_rate_per_s": {"ωB97M-V": 11.6, "PBE0-D3(BJ)": 11.2, "r²SCAN-D4": 11.1, "ωB97M(2)": 11.9, "CCSD(T)": 11.5}, "spread_across_methods_in_powers_of_ten": 0.8, "in_ωB97M-V": {"set_by": "the products' parting", "ΔH_kJ_per_mol": 87, "log10_of_the_prefactor_of_exp(−ΔH/RT)_per_s": 18.4}}}, "species": [{"species": "[Mg(SiH3)2]2", "name": "bis(silyl)magnesium dimer", "formula": "H12Mg2Si4", "spin": "singlet", "starts_relaxed": {"by the learned potential": 56, "by DFT, until clearly higher": 4}, "in_PBE0-D3(BJ)": {"bonds_to_the_centre": [{"ligand": "SiH3", "count": 2, "binds": "bridging", "distances_Å": {"Mg–Si": [2.651, 2.773]}, "sum_of_those_bonds'_orders": 0.38, "ligand's_intrinsic_charge_e": -0.74}, {"ligand": "SiH3", "count": 2, "distances_Å": {"Mg–Si": 2.568}, "bond_order": 0.63, "relaxed_force_constant_N_per_m": 98, "ligand's_intrinsic_charge_e": -0.55}], "angles_degrees": {"Si–Mg–Si": [78, 133, 148]}, "distance_between_the_centres_Å": 4.208, "bond_order_between_the_centres": 0.0, "centre's_charge_e": {"intrinsic": 1.3, "Bader": 1.51}, "dipole_moment_D": 0.04, "highest_filled_level_eV": -6.51, "orbital_gap_eV": 4.55, "zero_point_energy_kJ_per_mol": 256.1, "entropy_at_298_K_J_per_mol_K": 513, "strongest_harmonic_infrared_bands_[cm⁻¹,km/mol]": [[837, 1044], [1117, 339], [1985, 635], [2162, 488], [2177, 305]], "atoms_Å": "Mg 0.000 0.000 0.000; Si 1.045 -2.377 0.534; H 1.489 -2.438 2.003; H 0.577 -3.780 0.329; H 2.473 -2.470 -0.025; Si -1.963 1.365 -0.938; H -2.813 0.603 -1.903; H -1.535 2.598 -1.666; H -2.899 1.838 0.128; Mg 3.463 -1.682 1.699; Si 2.420 0.693 1.157; H 1.973 0.751 -0.311; H 2.886 2.098 1.358; H 0.993 0.786 1.718; Si 5.412 -3.049 2.662; H 6.223 -2.313 3.680; H 4.968 -4.307 3.338; H 6.389 -3.483 1.617"}}, {"species": "Mg(SiH3)2", "name": "bis(silyl)magnesium", "formula": "H6MgSi2", "spin": "singlet", "starts_relaxed": {"by the learned potential": 16, "by DFT, until clearly higher": 1}, "in_PBE0-D3(BJ)": {"bonds_to_the_centre": [{"ligand": "SiH3", "count": 2, "distances_Å": {"Mg–Si": 2.58}, "bond_order": 0.56, "relaxed_force_constant_N_per_m": 95, "ligand's_intrinsic_charge_e": -0.58}], "angles_degrees": {"Si–Mg–Si": [180]}, "centre's_charge_e": {"intrinsic": 1.17, "Bader": 1.41}, "dipole_moment_D": 0.01, "highest_filled_level_eV": -6.56, "orbital_gap_eV": 5.18, "zero_point_energy_kJ_per_mol": 124.1, "entropy_at_298_K_J_per_mol_K": 345, "strongest_harmonic_infrared_bands_[cm⁻¹,km/mol]": [[428, 60], [828, 655], [941, 156], [2161, 228], [2172, 415]], "atoms_Å": "Mg 0.000 0.000 0.000; Si -0.207 -2.524 -0.492; H -0.991 -3.265 0.542; H 1.116 -3.216 -0.569; H -0.886 -2.805 -1.793; Si 0.206 2.523 0.491; H -1.068 3.273 0.269; H 1.230 3.206 -0.357; H 0.600 2.804 1.905"}}], "notes_on_the_results": {"remarks": ["The dimer is bridged by 2 SiH3."]}, "run_times": ["search over shapes, conformers and spins, with the learned potential OrbMol-v2, 2 runs (9 to 18 atoms): 13 to 174 s each on 4 vCPUs (AMD EPYC).", "PBE0-D3(BJ) relaxations and vibrations, in the DFT code (18 atoms): 257 s on 8 vCPUs (AMD EPYC).", "single points in four functionals, with PBE0's charges and bond orders, in the DFT code (18 atoms): 91 s on 8 vCPUs (AMD EPYC).", "PBE0-D3(BJ) relaxations and vibrations, in the DFT code (9 atoms): 57 s on 4 vCPUs (AMD EPYC).", "single points in four functionals, with PBE0's charges and bond orders, in the DFT code (9 atoms): 52 s on 4 vCPUs (AMD EPYC).", "CCSD(T) in a triple-zeta basis, and MP2 in a quadruple-zeta one, in the DFT code (18 atoms): 321 s on 16 vCPUs (AMD EPYC).", "CCSD(T) in a triple-zeta basis, and MP2 in a quadruple-zeta one, in the DFT code (9 atoms): 23 s on 8 vCPUs (AMD EPYC)."]}